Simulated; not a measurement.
{"formula": "BiAsO4", "space_group": "I4_1/a", "property": "spin–orbit splittings at the band edges", "method": {"name": "r²SCAN with spin–orbit coupling", "program": "dft", "known_error": "In our tests on 11 semiconductors with no atom heavier than tellurium, r²SCAN's split-off energies were typically 5% under the measured ones (in Carrier and Wei, arXiv:cond-mat/0403409), while its gaps are usually too narrow, and its spin splittings have had only one test against measurement (Sakano et al., arXiv:1205.3005)."}, "notes": ["The bands, and so the gap, were made self-consistent with spin–orbit coupling, with no atom moved.", "The crystal has an inversion, which with time reversal keeps every level twofold, so no band's spins are split.", "Coordinates of k are in the reciprocal axes of the conventional cell.", "The remaining notes are on the crystal's structure and ground state.", "With spin–orbit coupling a gap in r²SCAN is usually too narrow, so it needn't be nearer the real one than the gap without."], "values": {"r²SCAN_gap_without_the_coupling_eV": 3.55, "r²SCAN_gap_with_the_coupling_eV": 3.05, "valence_top_at": "near k = (0.4, 0.03, 0.01)", "conduction_bottom_at": "near k = (0.55, 0.13, 0.01)", "valence_spin_splitting_meV": 0, "valence_spin_splitting_coefficient_α_eV_Å": 0, "conduction_spin_splitting_meV": 0, "conduction_spin_splitting_coefficient_α_eV_Å": 0}, "structure": {"origin_choice": 2, "cell": {"a": 5.096, "c": 11.702}, "sites": [["Bi", "4a", 0, 0.25, 0.125], ["As", "4b", 0, 0.25, 0.625], ["O", "16f", 0.14, 0.0044, 0.7023]], "relaxed_in": "r²SCAN", "starting_structure": "a calculated one from the Materials Project"}, "ground_state": {"method": "r²SCAN", "program": "dft", "energy_above_hull_meV_per_atom": 0, "magnetic_order": "none"}, "notes_on_the_results": {"notes": ["Without the coupling, neither edge is a threefold level that lies clear of the other bands, so no split-off energy is given.", "The remaining notes are on the crystal's structure and ground state.", "Without spin–orbit coupling, a wide gap in r²SCAN of an oxide of Bi is typically within about 10% of the measured edge of absorption."]}, "run_times": {"this_property": ["r²SCAN+SOC single point with band energies (12 atoms, 75 k-points, with a search for the band edges over many further k-points): 10 s on 16 vCPUs (AMD EPYC)."]}}